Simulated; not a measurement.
{"formula": "Sc4HfIr5", "space_group": "P4/mmm", "property": "orbital make-up of the electronic states", "method": {"name": "r²SCAN, with Löwdin's projections of the states", "program": "our DFT code", "known_error": "In our tests on 61 crystals, our DFT code and VASP agreed within 0.05 eV on a centre and 1 point on a share nine times in ten, but another choice of orbitals often changes a share by 10 to 60% of itself, and typically moves a centre by 0.1 eV, or by 0.3 for an early metal's d and 0.7 for a metal's p."}, "notes": ["Our DFT code projects the states on free atoms' orbitals, made orthogonal by Löwdin's method, and our own script averages over energy, so counts and shares are approximate.", "A shell's centre is the mean energy of the middle 80% of its filled states, over all its element's atoms, and its marks are the means around their 10% and 90% points. Its count includes its share of the bonds, so a formally empty shell has one too.", "Energies are from the Fermi level, and states are counted down to −12 eV, or −17 for Sc 3d and Hf 5d. A shell may have gaps between its marks, so its centre is a mean and needn't be a level. Weight in a distant band can pull a mark far out, and the centre too.", "Densities of states are of both spins, and are converged to about 5%, except beside narrow peaks and in dips. Those at the Fermi level are averaged over about 0.1 eV, so beside a steep edge they take in its tail.", "The rest of the states lies in shells that aren't named, such as most elements' outer s, or in no orbital, as between the atoms. Most metals' empty p shells aren't projected on, so their neighbours' counts and shares take in part of that weight.", "The d shell of Sc is wide enough to take in part of the neighbours' states, so its weight in the filled states and at the Fermi level can be too high.", "These states are calculated without spin–orbit coupling, which would split Hf 5d and Ir 5d."], "values": {"filled_shells": {"Sc 3d": {"electrons_per_atom": 1.9, "centre_eV": -3.0, "lower_mark_eV": -4.9, "upper_mark_eV": -1.0}, "Hf 5d": {"electrons_per_atom": 3.0, "centre_eV": -3.91, "lower_mark_eV": -5.8, "upper_mark_eV": -1.4}, "Ir 5d": {"electrons_per_atom": 8.1, "centre_eV": -3.2, "lower_mark_eV": -4.7, "upper_mark_eV": -1.7}}, "states_at_the_fermi_level_per_eV_per_atom": 0.27, "mean_states_per_eV_per_atom_in_ranges_from_the_fermi_level": {"−1.5 to 0 eV": 0.35, "−0.3 to 0 eV": 0.31, "0 to 0.3 eV": 0.35, "0 to 1.5 eV": 0.7}, "shares_at_the_fermi_level_percent": {"Ir 5d": 43, "Sc 3d": 21, "Hf 5d": 12, "the rest": 25}, "states_at_the_fermi_level_per_eV_per_atom_of_its_element": {"Sc 3d": 0.14, "Hf 5d": 0.32, "Ir 5d": 0.24}}, "structure": {"cell": {"a": 3.153, "c": 16.891}, "sites": [["Sc", "2g", 0, 0, 0.2052], ["Sc", "2g", 0, 0, 0.4018], ["Hf", "1a", 0, 0, 0], ["Ir", "1d", 0.5, 0.5, 0.5], ["Ir", "2h", 0.5, 0.5, 0.0996], ["Ir", "2h", 0.5, 0.5, 0.3019]], "relaxed_in": "r²SCAN", "starting_structure": "a calculated one from the Alexandria database"}, "ground_state": {"method": "r²SCAN", "program": "our DFT code", "energy_above_hull_meV_per_atom": 14, "magnetic_order": "none"}, "notes_on_the_results": {"notes": ["Within 1.5 eV of the Fermi level the density of states, per eV and atom and averaged over about 0.1 eV, is highest (1.09) at the upper end of that range. Within 1.5 eV of the Fermi level it is lowest (0.26) at −0.75 eV."]}, "run_times": {"this_property": ["Our DFT code, r²SCAN single point with density of states (10 atoms, 363 k-points, 1,764-point k-mesh for the density of states): 13 s on 16 vCPUs (AMD EPYC)."]}}